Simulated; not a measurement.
{"formula": "MoMn2Co", "space_group": "Fm-3m", "property": "plasma frequency and Fermi velocity", "method": {"name": "r²SCAN", "program": "The DFT code and BoltzTraP2 26.3.1", "known_error": "In our tests on 28 metals, its plasma frequencies missed the measured ones by 13% in the median and were mostly too high, most of all in the magnets Fe and FeSn, at 1.7 and 2.6 times the measured."}, "notes": ["BoltzTraP2 interpolated the bands from 145 irreducible k-points. The sums over the Fermi surface are at 300 K, without spin–orbit coupling. The plasma frequency is Drude's, unscreened. All electrons are taken to have one mean free path λ, which isn't calculated. Correlations that make electrons heavier are left out.", "These are the figures of the magnetic order that is given, and can change much with that order.", "The remaining notes are on the crystal's structure and ground state.", "r²SCAN puts the magnetic metals Cr, Fe and Co too low in energy beside many of their compounds, so one that has been made can seem unstable, most of all where that element is among its competing phases.", "r²SCAN can give a metal moments that are too large, or that the real one lacks, and can choose the wrong order."], "structure": {"cell": {"a": 5.886}, "sites": [["Mo", "4a", 0, 0, 0], ["Mn", "8c", 0.25, 0.25, 0.25], ["Co", "4b", 0.5, 0.5, 0.5]], "relaxed_in": "r²SCAN", "starting_structure": "a calculated one from the Alexandria database"}, "values": {"plasma_frequency_eV": 3.85, "rms_fermi_velocity_1e5_m_per_s": 4.19, "resistivity_times_mean_free_path_1e-16_ohm_m2": 14.9, "spin_polarisation_of_current_percent": 52}, "ground_state": {"method": "r²SCAN", "program": "dft", "energy_above_hull_meV_per_atom": 181, "magnetic_order": "ferrimagnetic"}, "notes_on_the_results": {"notes": ["The mean plasma frequency is 3.36 eV for the majority spin and 1.89 eV for the minority spin, which add in squares. In these sums the two spins have 0.27 and 0.15 states per eV and atom, with root-mean-square velocities of 4.54 and 3.46 × 10⁵ m/s. With one relaxation time, the current's spin polarisation is 52%, in favour of the majority spin."]}, "run_times": {"this_property": ["r²SCAN single point with band energies, 3 runs (4 atoms, 16×16×16 k-mesh, spin-polarised): from 12 s (bands at 56 k-points) to 19 s (bands at 320 k-points) on 4 vCPUs (AMD EPYC), summing to 44 s.", "BoltzTraP2, band interpolation and Boltzmann transport, 2 runs (4 atoms, 7 bands): 7 s (56 irreducible k-points) and 8 s (145 irreducible k-points) on 4 vCPUs (AMD EPYC).", "Together these used 3.9 vCPU-minutes."]}}